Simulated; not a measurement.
{"formula": "SrS3O9", "space_group": "P2_1", "property": "Pockels effect", "method": {"name": "r²SCAN perturbation theory for χ⁽²⁾, the Raman tensors, the Born charges and the vibrations at Γ, in a clamped cell at 0 K and at low optical frequency", "program": "The DFT code, with our own scripts for combining those by Veithen, Gonze and Ghosez's formula", "known_error": "The error of these figures isn't known, since our tests against measurement counted no such run."}, "notes": ["The remaining notes are on the crystal's structure and ground state.", "The gap in r²SCAN is typically 20 to 30% too narrow, by our tests."], "caution": "Some of these results are doubtful; see the notes after them.", "structure": {"cell": {"a": 7.148, "b": 7.63, "c": 8.639, "beta": 125.76}, "sites": [["Sr", "2a", 0.072, 0, 0.3409], ["S", "2a", 0.055, 1.0012, 0.7429], ["S", "2a", 0.3063, 0.3975, 0.2221], ["S", "2a", 0.4626, 0.8457, 0.178], ["O", "2a", 0.0729, 0.8232, 0.6951], ["O", "2a", 0.2013, 0.5246, 0.3095], ["O", "2a", 0.1754, 0.4395, 1.0213], ["O", "2a", 0.0475, 0.1339, 0.6187], ["O", "2a", 0.2781, 0.2213, 0.2657], ["O", "2a", 0.2167, 1.0451, 0.9436], ["O", "2a", 0.3544, 0.854, 0.2761], ["O", "2a", 0.335, 0.4553, 0.7405], ["O", "2a", 0.5417, 0.46, 0.332]], "relaxed_in": "r²SCAN", "starting_structure": "a calculated one from the Alexandria database"}, "values": {"largest_r_pm_per_V": null, "largest_n3r_pm_per_V": null, "largest_n3r_over_the_permittivity_along_the_field_pm_per_V": null}, "ground_state": {"method": "r²SCAN", "program": "dft", "energy_above_hull_meV_per_atom": 21, "magnetic_order": "none"}, "notes_on_the_results": {"notes": ["This run failed a check, so its figures are only in these notes, as calculated, and aren't given as values. A polar vibration, at 21 cm⁻¹, is too near zero to tell whether the crystal would distort, since for such a vibration a real frequency under 29 cm⁻¹ can't be told from an imaginary one. That vibration's kinetic energy is 67% O and 25% S. The polar vibrations' springs are so weak, above all that of the one at 21 cm⁻¹, that an error of 0.06 eV/Å² in the force constants could change the result by more than a quarter.", "The electrons' response keeps r²SCAN's own gap, which is about 3.8 eV on its k-mesh, though a mesh can miss the band edges. The cell is clamped, as above its acoustic resonances, so the part that a piezoelectric strain adds is left out.", "r in pm/V, with its electrons' and its ions' parts in brackets, and x along a, y along b and z normal to both: r₄₃ = +3.11 (−1.36, +4.47), r₄₁ = −2.58 (−0.28, −2.30), r₂₂ = +2.42 (+0.96, +1.46), r₁₂ = +1.13 (+0.07, +1.06), r₃₂ = +1.07 (−1.27, +2.34), r₆₁ = +0.86 (+0.07, +0.78), and the other independent entries are smaller.", "The largest coefficient for any polarisation of the light and direction of the field is 4.58 pm/V, for light polarised at θ = 49° from z and φ = 105° from x, and a field at θ = 47° from z and φ = 145° from x. The clamped permittivity along that field is 9.26.", "Of that coefficient, taken as positive, the electrons give −0.66 pm/V and the ions +5.24. The ions' largest part comes from the vibration at 21 cm⁻¹ (+4.66 pm/V, with its kinetic energy 67% on O and 25% on S). With the force constants stiffer by an assumed error of 0.06 eV/Å², the largest r would be about 1.41 pm/V. With them as much softer, it could change far more.", "The electrons' refractive index n at low frequency is 1.542 for light polarised along b; 1.582 at θ = 39° from z and φ = 180° from x; 1.610 at θ = 51° from z and φ = 0° from x (x lies along a, and z is normal to a and b). A field E changes the refractive index n by −n³rE/2.", "The product n³r reaches 17.5 pm/V, for about the same light and field as r.", "The ratio of n³r to the clamped permittivity along the field reaches 2.12 pm/V, for light polarised at θ = 50° from z and φ = 108° from x, and a field at θ = 71° from z and φ = 137° from x. There n is 1.562, the clamped permittivity is 7.41, and r is 4.13 pm/V, of which the electrons give −0.14 pm/V and the ions +4.27. The ions' largest part comes from the vibration at 21 cm⁻¹ (+2.85 pm/V, with its kinetic energy 67% on O and 25% on S). With the force constants stiffer by an assumed error of 0.06 eV/Å², the r in the largest n³r over the permittivity would be about 2.09 pm/V. With them as much softer, it could change far more.", "The remaining notes are on the crystal's structure and ground state.", "The crystal's relaxation moved far from the starting structure."]}, "run_times": {"this_property": ["r²SCAN DFPT Raman tensors and χ⁽²⁾ with their ground state (26 atoms, 18 k-points, 3×3×3 k-mesh for the density and further k-points of its own for the field's response): 1.9 min on 16 vCPUs (Intel Xeon).", "r²SCAN DFPT Γ-point phonons, permittivity and Born charges with their ground state (26 atoms, 30 k-points, further k-points of its own for the field's response): 2.3 min on 16 vCPUs (Intel Xeon).", "Together these used 67 vCPU-minutes."]}}